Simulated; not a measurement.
{"formula": "Ti2FeCo3", "space_group": "R-3m", "property": "Bader charges", "method": {"name": "r²SCAN, with Bader's analysis of the density", "program": "our DFT code", "known_error": "In our tests on over 100 crystals, our DFT code's and VASP's mean charges of an element differed by 0.01 e in the median, and by about 0.3 e at most, in perchlorates, where our DFT code's match a calculation with all the electrons."}, "notes": ["A Bader charge is not an oxidation state: in a salt it's usually smaller, and in an alloy it also counts how the atoms share the space.", "Our own script averages the atoms' charges, and gives any maximum of the density on a bond between two like atoms of a non-metal or metalloid to those atoms.", "Electrons between the atoms, as in an electride, count as an atom's unless the density has a maximum there.", "The remaining notes are on the crystal's structure and ground state.", "r²SCAN puts the magnetic metals Cr, Fe and Co too low in energy beside many of their compounds, so one that has been made can seem unstable, most of all where that element is among its competing phases.", "r²SCAN can give a metal moments that are too large, or that the real one lacks, and can choose the wrong order."], "values": {"mean_charges_e": {"Ti": 1.31, "Fe": -0.4, "Co": -0.74}, "mean_basin_volumes_Å3": {"Ti": 10.5, "Fe": 13.3, "Co": 13.9}}, "structure": {"cell": {"a": 4.783, "c": 11.543}, "sites": [["Ti", "6c", 0, 0, 0.3746], ["Fe", "3a", 0, 0, 0], ["Co", "9d", 0.5, 0, 0.5]], "relaxed_in": "r²SCAN", "starting_structure": "a guess, made by putting other elements into another crystal's structure, and relaxing or resizing it with learned potentials"}, "ground_state": {"method": "r²SCAN", "program": "our DFT code", "energy_above_hull_meV_per_atom": 109, "magnetic_order": "ferrimagnetic"}, "run_times": {"this_property": ["Our DFT code, r²SCAN single point with Bader charges (6 atoms, 11×11×11 k-mesh, spin-polarised): 72 s on 4 vCPUs (AMD EPYC)."]}}